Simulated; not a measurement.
{"formula": "TlCuAlF6", "space_group": "C2", "property": "Bader charges", "method": {"name": "r²SCAN+U (U = 3 eV on Cu), with Bader's analysis of the density", "program": "our DFT code", "known_error": "In our tests on over 100 crystals, our DFT code's and VASP's mean charges of an element differed by 0.01 e in the median, and by about 0.3 e at most, in perchlorates, where our DFT code's match a calculation with all the electrons."}, "notes": ["A Bader charge is not an oxidation state: in a salt it's usually smaller, and in an alloy it also counts how the atoms share the space.", "Our own script averages the atoms' charges, and gives any maximum of the density on a bond between two like atoms of a non-metal or metalloid to those atoms.", "The values leave out spin–orbit coupling.", "The remaining notes are on the crystal's structure and ground state.", "In our tests on five chlorides and bromides, the gap in r²SCAN with a U was up to 1.5 eV too narrow. We have tested no fluoride, whose gap may be several eV too narrow.", "r²SCAN+U can choose the wrong magnetic order, or give one to a crystal that really has none.", "Where Cu is beyond divalent, the gap and the moments can be false: r²SCAN with a U gave both to LaCuO₃, whose films are paramagnetic metals (Wang et al., arXiv:2504.07369, 2025).", "With a U, an order of the d orbitals can distort a crystal far more than it really does."], "caution": "The crystal's structure or ground state is in some doubt; see the notes after the results.", "structure": {"cell": {"a": 5.095, "b": 9.027, "c": 6.055, "beta": 90.45}, "sites": [["Tl", "2a", 0, 0, 0], ["Cu", "2b", 0, 0.331, 0.5], ["Al", "2b", 0, 0.6661, 0.5], ["F", "4c", 0.135, 0.521, 0.3332], ["F", "4c", 0.18, 0.8081, 0.3393], ["F", "4c", 0.2218, 0.1845, 0.3155]], "relaxed_in": "r²SCAN+U (U = 3 eV on Cu)", "starting_structure": "a calculated one from the Alexandria database"}, "values": {"mean_charges_e": {"Tl": 0.93, "Cu": 1.45, "Al": 2.63, "F": -0.84}, "mean_basin_volumes_Å3": {"Tl": 31.9, "Cu": 9.1, "Al": 3.0, "F": 14.9}}, "ground_state": {"method": "r²SCAN+U", "program": "our DFT code", "energy_above_hull_meV_per_atom": 35, "magnetic_order": "ferromagnetic", "kind_of_order_is_decided_in_this_method": false}, "notes_on_the_results": {"notes": ["The basins leave out 4% of the cell, where the density is under 0.001 electrons per bohr³.", "The remaining notes are on the crystal's structure and ground state.", "The crystal's relaxation began in space group P312 with 9 atoms in the primitive cell, and didn't keep that symmetry.", "The magnetic order is undecided, since the lowest states are too close to rank with confidence."]}, "run_times": {"this_property": ["Our DFT code, r²SCAN+U single point with Bader charges (9 atoms, 320 k-points, spin-polarised): 43 s on 16 vCPUs (Intel Xeon)."]}}